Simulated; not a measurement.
{"formula": "KCr3(SO4)2(OH)6", "space_group": "R-3m", "property": "phonon spectrum", "method": {"name": "harmonic phonons by finite displacements in r²SCAN+U", "program": "The DFT code for the forces and phonopy 4.13 for the interpolation, with our own scripts for the force constants and sums", "known_error": "In our tests of r²SCAN on magnetic insulators, mostly with a U, the highest optical frequency at Γ, without any longitudinal shift, was typically 1% from the measured one and at worst 35% (17 crystals), and the entropy, which lacks the spins' part, up to 22% too low (4)."}, "notes": ["The force constants are from frozen waves at 6 distinct wavevectors, on a superlattice that is at least 14 Å across.", "Its magnetic state has less symmetry than its space group, as has any distortion that comes with it, which can split modes, and where it makes two kinds of one named point, the softer is listed.", "The LO–TO splitting is from Born charges and ε∞ found by perturbation theory with PBEsol+U, on the crystal as relaxed in PBEsol+U, with a U of 2.8 eV on Cr, so the longitudinal modes and the highest frequency are less sure than the rest.", "The optical frequencies at Γ are without the shift of the longitudinal modes.", "The sums over the modes are given whether or not the crystal survives to each temperature, and leave out anharmonicity, thermal expansion and the spins' part.", "The forces are those of its calculated ferrimagnetic order at 0 K.", "An instability between the calculated wavevectors could be missed, as could a weak one to a uniform strain.", "The Debye temperature is that of a Debye spectrum with the same mean frequency, and can lie far from the usual one, which rests on the sound waves.", "The dispersion's lines are in the reciprocal axes of the conventional cell, and run from Γ up to the wave that doubles the primitive cell. A point with * is interpolated, which is least sure for the lowest branches, and can make a real mode imaginary. At ζ = 0 the longitudinal modes have their shift for that direction. The moments make some equivalent directions unlike. Each line is only one of those, and its indices don't say which.", "Wavevectors q are in the reciprocal axes of the conventional cell.", "The remaining notes are on the crystal's structure and ground state.", "In our tests on oxides, the gap in r²SCAN with a U missed measured ones by 0.5 eV on average, and was about as often too wide as too narrow.", "r²SCAN+U can choose the wrong magnetic order, or give one to a crystal that really has none."], "caution": "The crystal's structure or ground state is in some doubt; see the notes after the results.", "values": {"has_imaginary_modes": false, "highest_frequency_cm-1": 3655, "optical_frequencies_at_gamma_cm-1": [110, 110, 132, 139, 148, 148, 166, 167, 176, 194, 195, 202, 206, 232, 247, 251, 251, 251, 255, 258, 280, 280, 295, 316, 319, 341, 366, 369, 404, 436, 465, 466, 468, 468, 477, 525, 531, 537, 538, 538, 541, 544, 545, 548, 610, 612, 618, 619, 628, 637, 643, 643, 665, 666, 773, 1000, 1003, 1005, 1038, 1040, 1048, 1048, 1062, 1090, 1092, 1116, 1116, 1167, 1172, 3599, 3599, 3601, 3601, 3630, 3636], "highest_longitudinal_frequency_at_gamma_cm-1": 3655, "frequencies_at_zone_boundary_cm-1": {"q = (1/2, 0, 1/2)": [70, 83, 96, 104, 120, 123, 132, 142, 150, 169, 178, 180, 187, 188, 192, 200, 231, 246, 248, 250, 253, 255, 262, 263, 272, 311, 312, 335, 336, 369, 389, 435, 442, 455, 461, 471, 472, 472, 480, 522, 525, 533, 541, 552, 555, 559, 598, 601, 621, 625, 628, 632, 637, 644, 656, 658, 686, 754, 1003, 1003, 1010, 1041, 1058, 1059, 1066, 1069, 1094, 1102, 1105, 1115, 1172, 1184, 3599, 3600, 3601, 3611, 3634, 3635], "q = (0, 0, 3/2)": [76, 76, 91, 106, 106, 112, 147, 147, 147, 148, 162, 179, 191, 191, 204, 208, 228, 250, 250, 251, 252, 256, 266, 285, 286, 288, 314, 317, 351, 362, 365, 401, 433, 472, 472, 475, 475, 480, 520, 528, 537, 537, 537, 537, 541, 545, 579, 610, 612, 612, 613, 637, 641, 641, 668, 673, 673, 769, 1004, 1004, 1006, 1032, 1033, 1054, 1055, 1062, 1094, 1096, 1116, 1116, 1163, 1241, 3599, 3599, 3601, 3601, 3635, 3654], "q = (0, 1/2, 1)": [85, 86, 86, 111, 120, 126, 140, 153, 155, 157, 169, 174, 182, 187, 195, 200, 231, 248, 251, 252, 253, 256, 263, 263, 270, 306, 310, 328, 339, 367, 391, 434, 442, 454, 458, 472, 472, 474, 474, 525, 529, 541, 545, 553, 558, 560, 591, 606, 608, 614, 619, 638, 645, 646, 662, 672, 676, 754, 1001, 1002, 1008, 1040, 1056, 1060, 1066, 1073, 1080, 1080, 1111, 1123, 1177, 1193, 3599, 3601, 3601, 3609, 3636, 3637]}, "dispersion_cm-1": {"(ζ, 0, 0)": {"ζ = 0": [0, 0, 0, 110, 116, 132, 139, 148, 148, 166, 167, 176, 194, 201, 202, 206, 232, 248, 251, 251, 252, 255, 258, 280, 289, 295, 317, 322, 341, 366, 369, 404, 436, 465, 466, 468, 469, 477, 526, 531, 537, 538, 541, 544, 545, 548, 594, 610, 612, 619, 620, 628, 637, 643, 643, 665, 677, 773, 1000, 1003, 1005, 1039, 1048, 1048, 1062, 1084, 1092, 1115, 1116, 1117, 1167, 1172, 3599, 3601, 3601, 3616, 3630, 3636], "ζ = 3/4*": [71, 74, 108, 111, 117, 117, 134, 138, 151, 158, 163, 180, 186, 190, 202, 208, 228, 248, 249, 251, 253, 254, 261, 275, 277, 302, 314, 316, 345, 379, 389, 393, 436, 467, 470, 472, 472, 480, 503, 520, 533, 537, 539, 548, 554, 558, 578, 602, 610, 618, 623, 636, 641, 645, 659, 668, 679, 762, 1002, 1003, 1006, 1041, 1047, 1048, 1065, 1067, 1084, 1094, 1110, 1124, 1166, 1217, 3599, 3601, 3601, 3605, 3634, 3646], "ζ = 3/2": [85, 86, 86, 111, 120, 126, 140, 153, 155, 158, 170, 175, 182, 187, 194, 202, 229, 249, 250, 252, 253, 260, 262, 262, 271, 305, 308, 328, 342, 364, 389, 437, 444, 455, 461, 472, 473, 474, 475, 517, 526, 540, 546, 554, 558, 560, 589, 605, 607, 615, 620, 638, 645, 646, 662, 671, 678, 753, 1001, 1002, 1008, 1041, 1056, 1058, 1066, 1073, 1078, 1082, 1111, 1123, 1177, 1193, 3599, 3601, 3601, 3610, 3636, 3636]}, "(ζ, ζ, 0)": {"ζ = 0": [0, 0, 0, 110, 116, 132, 139, 148, 148, 166, 167, 176, 194, 201, 202, 206, 232, 247, 251, 251, 253, 255, 258, 280, 289, 295, 316, 322, 341, 366, 369, 404, 436, 465, 466, 468, 468, 477, 526, 531, 537, 538, 541, 544, 545, 548, 594, 610, 612, 619, 619, 628, 637, 643, 643, 665, 678, 773, 1000, 1003, 1005, 1039, 1048, 1048, 1062, 1083, 1092, 1115, 1116, 1117, 1167, 1172, 3599, 3601, 3601, 3616, 3630, 3636], "ζ = 1/3*": [89, 91, 105, 109, 112, 124, 128, 149, 151, 163, 170, 181, 186, 186, 191, 199, 243, 246, 248, 250, 250, 253, 258, 260, 270, 299, 328, 333, 349, 352, 394, 433, 440, 460, 462, 470, 472, 475, 480, 507, 527, 544, 546, 551, 557, 557, 598, 600, 616, 617, 626, 637, 638, 649, 652, 671, 680, 752, 1002, 1002, 1012, 1048, 1056, 1056, 1068, 1076, 1081, 1084, 1110, 1123, 1175, 1185, 3598, 3599, 3606, 3608, 3635, 3635], "ζ = 1/2": [85, 86, 86, 111, 120, 126, 140, 153, 155, 157, 169, 174, 182, 187, 195, 200, 231, 248, 251, 252, 253, 256, 263, 263, 270, 306, 310, 328, 339, 367, 391, 434, 442, 454, 458, 472, 472, 474, 474, 525, 529, 541, 545, 553, 558, 560, 591, 606, 608, 614, 619, 638, 645, 646, 662, 672, 676, 754, 1001, 1002, 1008, 1040, 1056, 1060, 1066, 1073, 1080, 1080, 1111, 1123, 1177, 1193, 3599, 3601, 3601, 3609, 3636, 3637]}, "(0, 0, ζ)": {"ζ = 0": [0, 0, 0, 110, 110, 132, 139, 148, 148, 166, 167, 181, 194, 195, 202, 206, 232, 249, 251, 251, 251, 258, 258, 280, 280, 295, 317, 319, 366, 367, 369, 415, 436, 465, 466, 468, 468, 478, 525, 531, 537, 538, 538, 541, 544, 545, 606, 610, 612, 618, 619, 628, 643, 643, 651, 665, 666, 773, 1003, 1005, 1006, 1038, 1039, 1048, 1048, 1062, 1090, 1092, 1115, 1116, 1167, 1237, 3599, 3599, 3601, 3601, 3636, 3655], "ζ = 3/4*": [52, 52, 69, 111, 111, 119, 147, 147, 154, 157, 157, 180, 191, 192, 204, 208, 230, 249, 251, 251, 252, 257, 261, 283, 283, 290, 314, 317, 360, 365, 368, 408, 435, 469, 469, 471, 471, 479, 522, 529, 536, 537, 537, 542, 545, 546, 588, 603, 604, 615, 616, 635, 652, 653, 660, 665, 665, 771, 1004, 1004, 1007, 1034, 1035, 1052, 1053, 1062, 1092, 1093, 1117, 1117, 1165, 1239, 3599, 3599, 3601, 3601, 3635, 3654], "ζ = 3/2": [76, 76, 91, 106, 106, 112, 147, 147, 147, 148, 162, 179, 191, 191, 204, 208, 228, 250, 250, 251, 252, 256, 266, 285, 286, 288, 314, 317, 351, 362, 365, 401, 433, 472, 472, 475, 475, 480, 520, 528, 537, 537, 537, 537, 541, 545, 579, 610, 612, 612, 613, 637, 641, 641, 668, 673, 673, 769, 1004, 1004, 1006, 1032, 1033, 1054, 1055, 1062, 1094, 1096, 1116, 1116, 1163, 1241, 3599, 3599, 3601, 3601, 3635, 3654]}}, "density_of_states": {"bin_width_cm-1": 200, "percent_of_modes": [19, 21, 20, 14, 0, 17, 0, 0, 0, 0, 0, 0, 0, 0, 0, 0, 0, 2, 6]}, "mean_frequency_cm-1": 751, "mean_frequency_by_element_cm-1": {"K": 137, "Cr": 320, "H": 1678, "S": 686, "O": 500}, "debye_temperature_of_the_mean_frequency_K": 1442, "widest_gap_cm-1": 2357, "branch_groups": [{"branches": 16, "range_cm-1": [0, 211], "kinetic_energy_percent": {"O": 54, "K": 18, "Cr": 18}}, {"branches": 41, "range_cm-1": [226, 686], "kinetic_energy_percent": {"O": 66, "Cr": 15, "H": 14}}, {"branches": 1, "range_cm-1": [752, 773], "kinetic_energy_percent": {"H": 92}}, {"branches": 3, "range_cm-1": [1000, 1012], "kinetic_energy_percent": {"O": 70, "H": 26}}, {"branches": 9, "range_cm-1": [1032, 1125], "kinetic_energy_percent": {"H": 51, "O": 31, "S": 18}}, {"branches": 2, "range_cm-1": [1163, 1241], "kinetic_energy_percent": {"O": 54, "S": 45}}, {"branches": 4, "range_cm-1": [3598, 3616], "kinetic_energy_percent": {"H": 94}}, {"branches": 2, "range_cm-1": [3630, 3655], "kinetic_energy_percent": {"H": 94}}], "zero_point_energy_meV_per_atom": 139.7, "vibrational_free_energy_meV_per_atom": {"50 K": 140, "100 K": 139, "200 K": 133, "298 K": 122, "600 K": 59, "1000 K": -71}, "vibrational_entropy_J_per_K_mol_atoms": {"50 K": 0.7, "100 K": 3.0, "200 K": 8.4, "298 K": 13.5, "600 K": 25.6, "1000 K": 36.3}, "isochoric_heat_capacity_J_per_K_mol_atoms": {"50 K": 1.7, "100 K": 5.2, "200 K": 10.8, "298 K": 14.5, "600 K": 19.8, "1000 K": 22.0}, "isochoric_specific_heat_at_298_K_J_per_g_K": 0.771, "mean_on_site_force_constant_N_per_m": {"K": 49, "Cr": 400, "H": 272, "S": 1218, "O": 396}, "rms_displacement_along_one_axis_at_298_K_Å": {"K": 0.117, "Cr": 0.07, "H": 0.153, "S": 0.074, "O": 0.095}, "rms_displacement_along_one_axis_at_0_K_Å": {"K": 0.059, "Cr": 0.038, "H": 0.135, "S": 0.041, "O": 0.059}, "rms_displacement_by_axis_at_298_K_Å": {"K": {"c": 0.09, "perpendicular to c": 0.128}, "Cr": {"c": 0.077, "perpendicular to c": 0.066}, "H": {"c": 0.179, "perpendicular to c": 0.138}, "S": {"c": 0.066, "perpendicular to c": 0.077}, "O": {"c": 0.094, "perpendicular to c": 0.095}}}, "structure": {"cell": {"a": 7.244, "c": 17.184}, "sites": [["K", "3a", 0, 0, 0], ["Cr", "9d", 0.5, 0, 0.5], ["H", "18h", 0.1358, 0.8642, 0.5557], ["S", "6c", 0, 0, 0.3055], ["O", "6c", 0, 0, 0.3904], ["O", "18h", 0.1119, 0.8881, 0.7232], ["O", "18h", 0.1277, 0.8723, 0.1354]], "relaxed_in": "r²SCAN+U (U = 1 eV on Cr)", "starting_structure": "a calculated one from the Materials Project"}, "ground_state": {"method": "r²SCAN+U", "program": "dft", "energy_above_hull_meV_per_atom": 0, "magnetic_order": "ferrimagnetic", "kind_of_order_is_decided_in_this_method": false}, "notes_on_the_results": {"notes": ["The zone's boundary is listed only where a wave doubles the cell. The softest mode there has 43% of its kinetic energy on O, 26% on Cr and 24% on K, and moves the atoms mostly perpendicular to c. K moves furthest.", "The remaining notes are on the crystal's structure and ground state.", "The magnetic order is undecided, since the lowest states are too close to rank with confidence.", "The gap depends on the order: in r²SCAN+U and on the same k-points, another state, with opposed spins and no net moment, has a gap that is 0.29 eV wider."]}, "run_times": {"this_property": ["r²SCAN+U single point, 206 runs (spin-polarised): from 14 s (26 atoms, 4×4×4 k-mesh) to 51 s (52 atoms, 32 k-points) on 16 vCPUs (AMD EPYC), summing to 2.0 h.", "PBEsol+U single point (26 atoms, 50 k-points, spin-polarised): 19 s on 4 vCPUs (AMD EPYC).", "PBEsol+U single point (26 atoms, 144 k-points, spin-polarised): 12 s on 16 vCPUs (AMD EPYC).", "PBEsol+U relaxation (26 atoms, 50 k-points, spin-polarised, 7 steps): 16 s on 16 vCPUs (AMD EPYC).", "PBEsol+U single point with band energies, 2 runs (26 atoms, 144 k-points, spin-polarised): 14 s (bands at 21 k-points) and 22 s (bands at 79 k-points) on 16 vCPUs (AMD EPYC).", "PBEsol+U DFPT permittivity and Born charges with their ground state (26 atoms, 60 k-points, further k-points of its own for the field's response, spin-polarised): 50 s on 16 vCPUs (AMD EPYC).", "phonopy, phonon spectrum and thermal properties from given force constants (26 atoms): 12 s on 4 vCPUs (AMD EPYC).", "phonopy, phonon density of states from given force constants (26 atoms): 6 s on 4 vCPUs (AMD EPYC).", "phonopy, phonon dispersion from given force constants (26 atoms): 2 s on 4 vCPUs (AMD EPYC).", "Together these used 32 vCPU-hours."]}}